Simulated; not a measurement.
{"formula": "La9Ru4In5", "space_group": "I4/mmm", "property": "dilute substitutional solute", "of": {"solute": "P"}, "method": {"name": "r²SCAN supercell, relaxed in a fixed cell and corrected for its strain", "program": "dft", "known_error": "In pure non-magnetic metals, plain r²SCAN missed 22 measured heats of solution by 0.13 eV on average and up to 0.5, 32 changes of volume by 0.6 Å³ and up to 3.8, with transition metals' the worst, and 18 bindings with a vacancy by 0.07 eV and up to 0.2, and all three heats at saturation were 0.3 to 0.7 eV too high; no compound was checked."}, "notes": ["One atom of P took the place of one of Ru or In or La in a supercell of 54 atoms that repeats every 10.9 Å, and the atoms were relaxed in the fixed cell. Each of five unlike sites was calculated.", "An element's sites are numbered in the order in which the structure lists them."], "values": {"replaces": "Ru", "heat_of_solution_from_its_element_eV": -2.37, "chemical_potential_of_the_replaced_atom_for_that_heat_from_its_element_eV": -0.2, "heat_of_solution_at_saturation_eV": 0.8, "change_of_volume_Å3_per_solute_atom": 4.6}, "structure": {"cell": {"a": 10.884, "c": 8.368}, "sites": [["La", "2a", 0, 0, 0], ["La", "16n", 0, 0.2788, 0.3011], ["Ru", "8i", 0.3484, 0, 0], ["In", "2b", 0, 0, 0.5], ["In", "8h", 0.2196, 0.2196, 0]], "relaxed_in": "r²SCAN", "starting_structure": "a calculated one from the Open Quantum Materials Database"}, "ground_state": {"method": "r²SCAN", "program": "dft", "energy_above_hull_meV_per_atom": 0, "magnetic_order": "none"}, "notes_on_the_results": {"notes": ["Its heat of solution on Ru is −2.37 eV, counted from black P (space group Cmce; measured enthalpies usually start from red P or else from white P, which lies higher), so dissolving it gives off heat. That is for the growth of the host that favours the solute most, with a chemical potential, counted from the element at 0 K, of −0.20 eV for Ru, in equilibrium with solid La₃RuIn from OQMD and solid La₈Ru₃In₇ (structure by analogy). The heat would be −1.97 eV on In1, −1.86 eV on In2, −0.30 eV on La2 and −0.18 eV on La1, in the growth that favours each. So those differences needn't be site preferences. The P prefers the site of Ru to that of In1 by 0.44 eV where the host is grown poorest in Ru, the site of Ru to that of In1 by 0.31 eV where it is poorest in In, and the site of Ru to that of In1 by 0.17 eV where it is poorest in La. At saturation the heat on Ru is 0.80 eV, with chemical potentials, counted from the elements at 0 K, of −3.16 eV for P and −0.20 eV for Ru, in equilibrium with solid La₃RuIn from OQMD, solid LaP from the Materials Project and solid La₈Ru₃In₇ (structure by analogy). That heat depends on how stable solid La₃RuIn and solid La₈Ru₃In₇ really are, for which only a predicted structure was used. The higher the heat at saturation, the less dissolves.", "With the P on Ru, relaxing moves the nearest atoms: 2 La by 0.17 Å inwards; 2 In by 0.12 Å outwards. The P ends 1.20 Å off the site, and as nearest neighbours has 1 Ru at 2.37 Å. By the cell's stress and the host's bulk modulus, each atom of P would swell the crystal by 4.6 Å³, or 17% of a mean atom's volume. One Ru lies 8.4 Å away, about as far as the supercell reaches, yet its bond to one La, which is 7.4 Å from the defect, goes from 2.63 to 2.74 Å. So the distortion may be that of the defect and its copies together, and a lone one's may differ. This state has no moments, and no run started with one on the solute.", "On In1 the P would change the volume by −17.4 Å³, and has 8 La at 3.23 Å. On In2 it would change the volume by −13.7 Å³, and has 2 Ru at 2.57 Å and 1 La at 3.08 Å. On La2 it would change the volume by +3.7 Å³, ends 1.17 Å off the site, and has 3 Ru at 2.38 to 2.55 Å. On La1 it would change the volume by −0.1 Å³, ends 1.33 Å off the site, and has 1 Ru at 2.53 Å, 2 In at 2.75 Å and 2 La at 2.99 Å.", "No site between the atoms was calculated. Each cell was relaxed again after the P had been pushed 0.3 Å off its place, so that no symmetry could hold it. That lowered the cell's energy by 1.14 eV for the lone P on La1, and the results above are for that form. A lower form may still have been missed. Zero-point motion and the entropy of vibrations are left out."]}, "run_times": {"this_property": ["Choice of a supercell: 3 s on 16 vCPUs (AMD EPYC).", "r²SCAN single point, 17 runs: from 60 s (54 atoms, 16 k-points, spin-polarised) to 7.4 min (54 atoms, 147 k-points) on 16 vCPUs (Intel Xeon), summing to 64 min.", "r²SCAN single point, 4 runs (54 atoms, 147 k-points): 3.2 to 5.0 min each on 32 vCPUs, summing to 18 min.", "r²SCAN relaxation in a fixed cell, 17 runs (54 atoms, 16 k-points): from 49 s (7 steps) to 5.4 min (12 steps) on 16 vCPUs, summing to 37 min.", "Together these used 37 vCPU-hours.", "Its runs, timed or not, include those on the perfect crystal, but not any shared ones behind its elements' energies and its competing phases."]}}